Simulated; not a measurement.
{"formula": "BaZn2As2", "space_group": "Pnma", "property": "point defect", "of": {"defect": "La on Ba's site"}, "method": {"name": "HSE06 supercell at one k-point, with the atoms held where r²SCAN left them after a search in PBEsol, and corrected for its size", "program": "VASP 6.6.1, with our DFT code for the band gap and the permittivities, and pydefect 0.10.1 for the correction", "known_error": "Twenty donors' levels were 0.13 eV from measured ones on average, but the eight deeper than 0.1 eV were 0.3 off and the worst 1.2."}, "notes": ["Only the nearest neighbours are listed, so longer bonds may be left out.", "A shallow level's depth isn't the hybrid's own, since the model takes its mass and permittivity from the study in r²SCAN."], "caution": "Some of these results are doubtful; see the notes after them.", "values": {"host_band_gap_eV": 0.78, "stable_charges": [1, 0], "further_charges_may_be_stable": true, "transition_levels": [{"charges": "+1/0", "above_valence_band_eV": 0.78, "below_conduction_band_eV": 0.0, "kind": "shallow donor"}]}, "structure": {"cell": {"a": 10.032, "b": 4.246, "c": 10.874}, "sites": [["Ba", "4c", 0.247, 0.25, 0.3262], ["Zn", "4c", 0.048, 0.25, 0.6172], ["Zn", "4c", 0.099, 0.25, 0.0505], ["As", "4c", 0.3504, 0.25, 0.0399], ["As", "4c", 0.4788, 0.25, 0.6595]], "relaxed_in": "r²SCAN", "starting_structure": "a measured one from the Crystallography Open Database"}, "ground_state": {"method": "r²SCAN", "program": "our DFT code", "energy_above_hull_meV_per_atom": 0, "magnetic_order": "none"}, "notes_on_the_results": {"notes": ["Charges from +1 to −1 were calculated, in a supercell of 60 atoms whose images lie 10.0 Å apart. There, at one mean-value k-point, away from Γ, VASP relaxed ten defect structures with PBEsol, and then, with r²SCAN, the best at each charge that the defect held. A relaxation stops, often at its first step in the second functional, once it is predicted to gain under 4 meV more in the first or 8 meV in the second, and that gain is counted. One that runs out of steps may have up to 50 meV left. The size correction (after Kumagai and Oba) uses a static permittivity of 19 to 24 by axis, from our DFT code's perturbation theory with r²SCAN. That functional gives this crystal a direct gap of only 0.54 eV, so the permittivity is a rough one, from a coarse k-mesh that avoids the points of high symmetry.", "VASP then ran HSE06 on two of the defect's structures and on the perfect cell, with the atoms held. Those are the states that were stable in r²SCAN or might become so, with any other spin that lay lowest in PBEsol but that neither of the two could hold, and the hybrid hasn't tested any other charge. The valence-band top is the perfect cell's highest level, moved by r²SCAN's step from its k-point to the true top, and the gap of 0.8 eV is HSE06's by our DFT code.", "As the Fermi level rises through the gap, the defect's charge goes from +1 to 0. (+1/0) is shallow: no deeper state of its electron was found, and a hydrogen-like model with a calculated band mass of 0.34 free-electron masses binds it by under 0.01 eV. No negative state was found to be stable in the gap.", "Counting from the valence-band top, the study from r²SCAN's energies, in the same gap, has (+1/0) shallow, under 0.01 eV from the conduction-band bottom by a hydrogen-like model.", "At a charge of +1, it has 7 As at 3.13 to 3.52 Å and 9 Zn at 3.33 to 3.78 Å, where Ba had 7 As at 3.28 to 3.60 Å and 9 Zn at 3.35 to 3.78 Å.", "Where La has a partly filled d or f shell, its levels are less sure, since its structures and spins come from semilocal functionals, and a hybrid too can misplace such a shell. At a charge of −1 the extra electrons spread widely from each of the search's usual starting structures that settled in PBEsol, whose conduction band lies too low. So four distorted starting structures were relaxed again at a k-point where that band lies 0.58 eV higher. None gave a settled structure with those electrons localised in the gap. A DX centre isn't ruled out.", "The remaining notes are on the crystal's structure and ground state.", "Learned potentials relaxed some other structures of this formula and put them higher, and DFT didn't calculate them, so one may still be lower.", "At its size, the gap in r²SCAN is typically 20 to 40% too narrow, by our tests, and can be under half the real one."]}, "run_times": {"this_property": ["Our DFT code, r²SCAN single point (20 atoms, 24 k-points): 17 s on 4 vCPUs (Intel Xeon 6975P-C).", "Our DFT code, HSE06 single point (20 atoms, 32 k-points): 1.8 min on 32 vCPUs (AMD EPYC).", "Our DFT code, r²SCAN single point with band energies (20 atoms, 63 k-points, bands at 4 k-points): 18 s on 4 vCPUs (AMD EPYC 9R45).", "Our DFT code, r²SCAN DFPT permittivity and Born charges with their ground state (20 atoms, 20 k-points): 46 s on one H100 GPU.", "Our DFT code, r²SCAN DFPT Γ-point phonons with their ground state (20 atoms, 20 k-points): 24 min on 16 vCPUs (AMD EPYC).", "pydefect, finite-size charge corrections, 11 runs: 2 to 3 s each on 4 vCPUs, summing to 31 s.", "Its runs, timed or not, include those on the perfect crystal, and the semilocal search for the defect's structures."]}}